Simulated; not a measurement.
{"formula": "Cs2RbV3F12", "space_group": "P-1", "property": "relaxed structure and formation energy", "method": {"name": "r²SCAN+U (U = 1 eV on V)", "program": "dft", "known_error": "On oxides and halides with a U in our tests, it missed measured formation enthalpies by 0.03 eV per atom and volumes by 1% on average. Its competing phases and elements may have used any of our builds. Put on one zero, their energies agreed within 0.13 meV per atom in nine of ten, but about one magnetic run in fifty ended in another state."}, "notes": ["A learned potential took the relaxation's first steps, and DFT finished it. No distortion of lower symmetry was looked for, except any that an order of spins or orbitals brings, so the crystal may be unstable against one.", "The hull is built from a list of measured and predicted phases of these elements, in the same method. Most of those were relaxed by a learned potential and then loosely by DFT, which in a few left the potential's cell as it was.", "The energies of the metals with a U, and of O₂, F₂ and Cl₂, each have a shift that is fitted to measured formation enthalpies.", "In our tests on fluorides of Cr and Co, the method favoured the metal's higher valence by about 0.2 eV per metal atom, which bears on the energy above the hull.", "A label such as V1 counts that element's sites, in the structure's order.", "The crystal's structure is within 0.1 Å of space group C2/m.", "The formation energy is relative to bcc Cs, bcc Rb, V's fitted energy and F₂'s fitted energy.", "In our tests on five chlorides and bromides, the gap in r²SCAN with a U was up to 1.5 eV too narrow. We have tested no fluoride, whose gap may be several eV too narrow.", "r²SCAN+U can choose the wrong magnetic order, or give one to a crystal that really has none.", "With a U, an order of the d orbitals can distort a crystal far more than it really does."], "caution": "Some of these results are doubtful; see the notes after them.", "structure": {"cell": {"a": 7.452, "b": 7.494, "c": 7.495, "alpha": 60.28, "beta": 62.68, "gamma": 62.72}, "sites": [["Cs", "2i", 0.1518, 0.6327, 0.6281], ["Rb", "1a", 0, 0, 0], ["V", "1d", 0.5, 0, 0], ["V", "1e", 0.5, 0.5, 0], ["V", "1f", 0.5, 0, 0.5], ["F", "2i", 0.2077, 0.0528, 0.5698], ["F", "2i", 0.208, 0.5693, 0.0521], ["F", "2i", 0.2128, 0.1164, 0.1272], ["F", "2i", 0.4375, 0.1024, 0.7328], ["F", "2i", 0.4401, 0.7218, 0.1016], ["F", "2i", 0.4749, 0.2974, 0.3074]], "relaxed_in": "r²SCAN+U (U = 1 eV on V)", "before_relaxation": {"source": "a calculated one from the Alexandria database", "space_group": "R-3m", "cell": {"a": 7.682, "c": 19.224}, "sites": [["Cs", "6c", 0, 0, 0.3817], ["Rb", "3a", 0, 0, 0], ["V", "9d", 0.5, 0, 0.5], ["F", "18h", 0.127, 0.873, 0.1546], ["F", "18h", 0.1471, 0.8529, 0.7346]]}}, "values": {"formation_energy_eV_per_atom": -3.225, "energy_above_hull_meV_per_atom": 0, "band_gap_eV": 1.71, "gap_is_direct": true, "least_direct_gap_eV": 1.71, "density_g_per_cm3": 3.94, "volume_Å3_per_atom": 17.12, "magnetic_order": "ferromagnetic", "kind_of_order_is_decided_in_this_method": false, "net_moment_μB_per_formula_unit": 6.0, "dimensions_of_bonding": 3, "is_polar": false, "nearest_neighbours_Å": {"V–F": 1.87, "Rb–F": 2.77, "Cs–F": 2.91}, "neighbours": {"Cs": "12 F at 2.91 to 3.73 Å [1 more F at 3.84 Å]", "Rb": "10 F (6 at 2.77, 2 at 3.16 and 2 at 3.18 Å) [2 more F at 3.80 Å]", "V1, V2 and V3": "6 F at 1.87 to 2.03 Å [VF₆ octahedron, angles 86 to 94°]", "F1 and F2": "1 V at 1.88 Å, 1 Rb at 2.77 Å and 2 Cs at 3.05 to 3.17 Å", "F3": "1 V at 1.87 Å, 1 Rb at 2.77 Å and 1 Cs at 2.91 Å", "F4 and F5": "2 V at 1.95 to 2.03 Å (141° apart), 1 Rb at 3.16 to 3.18 Å and 1 Cs at 3.40 to 3.41 Å", "F6": "2 V at 1.94 and 2.01 Å (145° apart) and 2 Cs at 3.33 and 3.61 Å"}, "shortest_distances_of_other_pairs_Å": {"Rb–V": 3.73, "V–V": 3.75}, "lowest_mixture_of_other_formulas": [{"formula": "CsVF4", "space_group": "Pmmn", "share_of_atoms": 0.667, "formation_energy_eV_per_atom": -3.224, "structure_is_from": "the Materials Project"}, {"formula": "RbVF4", "space_group": "Pbcm", "share_of_atoms": 0.333, "formation_energy_eV_per_atom": -3.214, "structure_is_by_analogy": true}], "energy_above_that_mixture_meV_per_atom": -5}, "notes_on_the_results": {"notes": ["The crystal's relaxation moved far from the starting structure.", "The crystal's relaxation began in space group R-3m with 18 atoms in the primitive cell, and didn't keep that symmetry.", "Through its 6 F, each V shares corners with 4 V (V–F–V 141 to 145°). That count leaves out Cs and Rb.", "Another structure of this formula, one from Alexandria in space group R-3m, lies 2 meV per atom above the crystal, which counts as a tie, and has nearly the same volume.", "The magnetic order is undecided, since an order that lay near or below parallel spins in rougher runs has no final run on this structure.", "Occupations of the d shells' natural orbitals, out of 1 for each spin, with U = 1 eV on V: V2, majority 0.99 × 2, 0.24, 0.16, 0.14 and minority 0.20, 0.15, 0.10, 0.08, 0.06; V3, majority 0.99 × 2, 0.24, 0.16, 0.14 and minority 0.20, 0.15, 0.10, 0.08, 0.06; V1, majority 0.99 × 2, 0.24, 0.16, 0.14 and minority 0.20, 0.14, 0.10, 0.08, 0.06.", "The electrons with a U may settle in several states, and this is the lowest that a search found in this cell. The orbitals with a U have less symmetry than the starting structure, and the atoms were free to follow.", "The band gap is direct, at the zone-boundary point k = (0.5, 0.5, 0.5). Both edges of the gap belong to the majority spin. Here k is in the reciprocal axes of the conventional cell."]}, "run_times": {"relaxation_and_ground_state": ["The learned potential PET-OMat, first guess at the structure, which DFT may not use (18 atoms): 8 s on 4 vCPUs (AMD EPYC).", "r²SCAN+U single point, 8 runs (18 atoms): from 16 s (3×3×3 k-mesh, spin-polarised) to 62 s (4×4×4 k-mesh, spin-polarised, light settings) on 4 vCPUs (Intel Xeon), summing to 4.6 min.", "r²SCAN+U single point, 12 runs (spin-polarised): from 9 s (18 atoms, 3×3×3 k-mesh, light settings) to 66 s (72 atoms, 16 k-points, light settings) on 16 vCPUs, summing to 5.5 min.", "r²SCAN+U search for the lowest filling of the orbitals, 4 runs (18 atoms, spin-polarised, light settings): from 61 s to 3.9 min (both of those: 12 k-points) on 4 vCPUs (Intel Xeon), summing to 11 min.", "r²SCAN+U relaxation, 10 runs (spin-polarised): from 8 s (18 atoms, 3×3×3 k-mesh, 2 steps) to 8.0 min (72 atoms, 64 k-points, 10 steps) on 16 vCPUs, summing to 17 min.", "r²SCAN+U single point with band energies, 2 runs (18 atoms, 256 k-points, spin-polarised): 1.7 min (bands at 55 k-points) and 2.4 min (bands at 155 k-points) on 16 vCPUs (Intel Xeon).", "Together these used 8.2 vCPU-hours."]}}